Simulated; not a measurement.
{"formula": "Bi2Mg4O9", "space_group": "P-3c1", "property": "spin–orbit splittings at the band edges", "method": {"name": "r²SCAN with spin–orbit coupling", "program": "dft", "known_error": "In our tests on 11 semiconductors with no atom heavier than tellurium, r²SCAN's split-off energies were typically 5% under the measured ones (in Carrier and Wei, arXiv:cond-mat/0403409), while its gaps are usually too narrow, and its spin splittings have had only one test against measurement (Sakano et al., arXiv:1205.3005)."}, "notes": ["The bands, and so the gap, were made self-consistent with spin–orbit coupling, with no atom moved.", "The crystal has an inversion, which with time reversal keeps every level twofold, so no band's spins are split.", "The remaining notes are on the crystal's structure and ground state.", "The gap in r²SCAN is typically 20 to 30% too narrow, by our tests."], "values": {"r²SCAN_gap_without_the_coupling_eV": 1.85, "r²SCAN_gap_with_the_coupling_eV": 1.89, "valence_top_at": "M", "conduction_bottom_at": "Γ", "valence_spin_splitting_meV": 0, "valence_spin_splitting_coefficient_α_eV_Å": 0, "conduction_spin_splitting_meV": 0, "conduction_spin_splitting_coefficient_α_eV_Å": 0}, "structure": {"cell": {"a": 5.287, "c": 14.23}, "sites": [["Bi", "4c", 0, 0, 0.1406], ["Mg", "4d", "1/3", "2/3", 0.0166], ["Mg", "4d", "1/3", "2/3", 0.3124], ["O", "6f", 0.2966, 0, 0.25], ["O", "12g", 0.0298, 0.3704, 0.9163]], "relaxed_in": "r²SCAN", "starting_structure": "a calculated one from the Alexandria database"}, "ground_state": {"method": "r²SCAN", "program": "dft", "energy_above_hull_meV_per_atom": 0, "magnetic_order": "none"}, "notes_on_the_results": {"notes": ["Without the coupling, neither edge is a threefold level that lies clear of the other bands, so no split-off energy is given."]}, "run_times": {"this_property": ["r²SCAN+SOC single point with band energies (30 atoms, 36 k-points, with a search for the band edges over many further k-points): 17 s on 16 vCPUs (AMD EPYC)."]}}